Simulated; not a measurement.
{"formula": "C20H26Cl6N6O4Pu", "space_group": "P-1", "property": "effective masses", "method": {"name": "r²SCAN+rVV10 without spin–orbit coupling or phonons, as the bare bands' conductivity masses, averaged over each edge's carriers at 300 K", "program": "The DFT code and BoltzTraP2 26.3.1"}, "notes": ["A carrier's mass is the harmonic mean over directions.", "The distance to the next band is the least at one k-point, among the states within 0.1 eV of the edge.", "A density-of-states mass gives the effective density of states at 300 K, and can lie under the conductivity mass where a band isn't parabolic.", "Values are capped at 50 mₑ. A heavier mass is only rough, and the interpolation's noise can make it far too light.", "In reality an actinide's 5f bands are much changed by spin–orbit coupling and by correlation, which are left out, so the figures for any edge that is made of them are only a rough guide.", "Coordinates of k are in the reciprocal axes of the conventional cell.", "The remaining notes are on the crystal's structure and ground state.", "The ground state's two gaps alone don't show whether spin–orbit coupling has inverted the bands.", "With spin–orbit coupling a gap in r²SCAN+rVV10 is usually too narrow, unless the bands are inverted, so it needn't be nearer the real one than the gap without."], "caution": "Some of these results are doubtful; see the notes after them.", "values": {"electron_mass_mₑ": "over 50", "electron_masses_by_direction_mₑ": {"at 4° from [1−10]": "over 50", "at 13° from [11−1]": "over 50", "at 11° from [101]": "over 50"}, "electron_density_of_states_mass_mₑ": 31, "effective_density_of_conduction_states_at_300_K_per_cm3": 4.3e+21, "conduction_bottom_at": "zone-boundary point k = (0.5, 0.5, 0)", "distance_to_the_next_conduction_band_eV": 0.0, "hole_mass_mₑ": "over 50", "hole_masses_by_direction_mₑ": {"along a": "over 50", "across that direction": "over 50"}, "hole_density_of_states_mass_mₑ": 23, "effective_density_of_valence_states_at_300_K_per_cm3": 2.8e+21, "valence_top_at": "Γ", "distance_to_the_next_valence_band_eV": 1.11}, "structure": {"cell": {"a": 6.894, "b": 9.667, "c": 11.393, "alpha": 72.03, "beta": 72.38, "gamma": 77.76}, "sites": [["N", "2i", 0.2384, 0.0153, 0.4317], ["N", "2i", 0.2938, 0.5863, 0.6442], ["N", "2i", 0.3272, 0.3751, 0.012], ["H", "2i", 0.1414, 0.3221, 0.6252], ["H", "2i", 0.1522, 0.7048, 0.8535], ["H", "2i", 0.1895, 0.5638, 0.0686], ["H", "2i", 0.1956, 0.9383, 0.2914], ["H", "2i", 0.2181, 0.6788, 0.4203], ["H", "2i", 0.2314, 0.1242, 0.3765], ["H", "2i", 0.2397, 0.3581, 0.4772], ["H", "2i", 0.286, 0.0806, 0.5763], ["H", "2i", 0.2927, 0.512, 0.5958], ["H", "2i", 0.3283, 0.8303, 0.7125], ["H", "2i", 0.332, 0.3236, 0.105], ["H", "2i", 0.4281, 0.3121, 0.7278], ["H", "2i", 0.4521, 0.1876, 0.9504], ["Pu", "1a", 0, 0, 0], ["C", "2i", 0.221, 0.9069, 0.3859], ["C", "2i", 0.2279, 0.5934, 0.8672], ["C", "2i", 0.234, 0.7646, 0.4581], ["C", "2i", 0.2437, 0.5165, 0.9878], ["C", "2i", 0.2705, 0.7303, 0.58], ["C", "2i", 0.2716, 0.9869, 0.5477], ["C", "2i", 0.2903, 0.8466, 0.6237], ["C", "2i", 0.3009, 0.5222, 0.7687], ["C", "2i", 0.3782, 0.3725, 0.7996], ["C", "2i", 0.3914, 0.3018, 0.9215], ["O", "2i", 0.0668, 0.1081, 0.0754], ["O", "2i", 0.2617, 0.3555, 0.5592], ["Cl", "2i", 0.0792, 0.7668, 0.1832], ["Cl", "2i", 0.2295, 0.3418, 0.3005], ["Cl", "2i", 0.3815, 0.9661, 0.8622]], "relaxed_in": "r²SCAN+rVV10", "starting_structure": "a measured one from the Crystallography Open Database"}, "ground_state": {"method": "r²SCAN+rVV10", "program": "dft", "energy_above_hull_meV_per_atom": 234, "magnetic_order": "none"}, "notes_on_the_results": {"notes": ["The conduction band comes within 0.02 eV of its bottom at the zone-boundary point k = (0, 0, 0.5) too.", "Electrons, whose edge lies at the zone-boundary point k = (0.5, 0.5, 0): 410 mₑ at 4° from [1−10], 3000 at 13° from [11−1] and 4700 at 11° from [101], with a harmonic mean of 1000. Their band comes within 0.02 eV of that edge at the zone-boundary point k = (0, 0, 0.5), where the gap counts as direct. Their density-of-states mass, with all bands and valleys, is 30.9 mₑ. At the edge's own wavevector, the next band lies 0.02 eV higher. Among the states within 0.1 eV of the edge, that vertical distance falls to zero.", "The valence band comes within 0.02 eV of its top at the zone-boundary point k = (0, 0, 0.5) too.", "Holes, whose edge lies at Γ: 10000 mₑ along a and over 100000 across that direction, with a harmonic mean of 27000. Their band comes within 0.02 eV of that edge at the zone-boundary point k = (0, 0, 0.5), where the gap counts as direct. Their density-of-states mass, with all bands and valleys, is 23.1 mₑ. At the edge's own wavevector, the next band lies 1.17 eV lower. Among the states within 0.1 eV of the edge, that vertical distance falls to about 1.11 eV.", "HSE06 puts the conduction bottom at zone-boundary point k = (0, 0.5, 0.5), so the electrons' masses may differ from these.", "HSE06 puts the valence top at zone-boundary point k = (0, 0.5, 0.5), so the holes' masses may differ from these.", "With spin–orbit coupling the valence top is at a point near k = (0.42, 0.17, 0.42), so the holes' masses may differ from these.", "The gap of these bands, 0.51 eV, is well under HSE06's with spin–orbit coupling, 2.34, so their edges may be other states than the real ones, or have other shapes.", "The remaining notes are on the crystal's structure and ground state.", "In our tests on crystals of molecules, so narrow a gap in r²SCAN+rVV10 was typically 25 to 40% narrower than HSE06's, which may itself be too narrow."], "on_the_method": {"known_error": "We have no test on crystals of molecules or on bands as narrow as its electrons' and holes', whose masses depend strongly on the functional, and whose real carriers often hop as small polarons."}}, "run_times": {"this_property": ["r²SCAN+rVV10 single point with band energies, 4 runs (63 atoms, 45 k-points): from 1.9 min (bands at 46 k-points) to 4.2 min (bands at 320 k-points) on 16 vCPUs (Intel Xeon), summing to 12 min.", "BoltzTraP2, band interpolation and Boltzmann transport (63 atoms, 4 bands, 46 irreducible k-points): 2 s on 4 vCPUs (Intel Xeon).", "Together these used 3.1 vCPU-hours."]}}